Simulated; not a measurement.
{"material": "amorphous Co₇₅P₁₃Fe₁₂", "nominal_atomic_percent": {"Co": 75.0, "Fe": 12.0, "P": 13.0}, "how_its_cells_were_made": "The learned potential PET-OMat-S 1.0 cooled 4 melts of about 100 atoms (starting temperature 1700 to 1900 K) at 18 to 20 K/ps, with its pressure corrected to DFT's, to 45% of their starting temperature, and then to 300 K in a few ps. VASP, in r²SCAN at one k-point, with collinear spin from a ferromagnetic start, then relaxed each glass's atoms and volume at 0 K. So fast a quench leaves more disorder than a real glass has, and the composition may really crystallise or unmix.", "cell": "Number 4 of 4. One cell's values scatter about the glass's.", "atoms_in_the_cell": {"Co": 75, "Fe": 12, "P": 13}, "structure": {"method": "A learned potential's quench, relaxed in r²SCAN by VASP.", "cubic_cell_side_angstrom": 10.359, "positions_angstrom": {"Co": [[1.23, 7.89, 2.9], [3.96, 3.64, 1.29], [7.27, 6.92, 0.4], [8.97, 3.63, 8.24], [6.82, 2.58, 9.08], [7.04, 3.51, 6.87], [9.44, 6.0, 10.03], [7.12, 5.03, 8.86], [7.63, 5.89, 6.39], [8.22, 2.88, 2.76], [3.14, 4.39, 7.11], [0.61, 8.4, 0.44], [0.26, 2.32, 1.83], [9.58, 4.4, 5.79], [5.64, 5.33, 0.63], [4.62, 3.59, 5.27], [9.86, 4.58, 2.02], [0.09, 7.78, 8.43], [2.84, 9.76, 0.34], [1.19, 6.03, 0.93], [7.54, 0.22, 9.63], [4.84, 4.38, 8.92], [1.66, 1.55, 0.11], [0.35, 1.9, 5.84], [3.55, 6.68, 7.47], [6.82, 9.32, 1.28], [2.49, 5.17, 2.79], [6.38, 8.66, 9.24], [1.99, 8.48, 6.93], [5.43, 5.25, 6.75], [0.42, 5.87, 4.03], [1.35, 6.01, 6.43], [5.93, 7.72, 6.93], [8.76, 8.54, 10.18], [7.64, 8.24, 5.27], [8.15, 4.0, 0.37], [2.46, 7.63, 9.35], [6.09, 1.77, 5.58], [9.09, 1.93, 9.99], [9.82, 0.82, 3.74], [2.64, 3.35, 9.21], [0.25, 3.79, 9.96], [3.54, 5.75, 5.09], [7.97, 7.12, 8.36], [5.01, 4.9, 3.15], [7.51, 5.34, 2.39], [1.77, 4.0, 5.01], [6.85, 1.59, 1.08], [7.64, 7.86, 2.96], [1.39, 5.61, 8.8], [3.36, 1.34, 1.89], [6.01, 9.85, 5.75], [5.56, 2.36, 3.24], [4.72, 2.24, 9.99], [1.74, 1.69, 3.77], [4.72, 7.87, 0.63], [4.15, 0.73, 4.35], [1.39, 9.78, 8.94], [8.57, 6.14, 4.27], [9.31, 9.26, 1.97], [4.13, 8.95, 8.46], [0.51, 1.71, 8.34], [6.95, 4.24, 4.59], [3.9, 0.03, 6.59], [4.09, 8.3, 5.47], [4.75, 2.57, 7.49], [8.33, 2.34, 5.08], [5.34, 6.68, 8.96], [3.26, 9.5, 2.82], [5.92, 6.6, 4.66], [3.79, 7.19, 3.16], [7.33, 0.26, 3.48], [3.25, 0.98, 8.72], [10.15, 9.88, 6.75], [0.92, 3.74, 7.39]], "Fe": [[2.86, 2.13, 6.03], [3.36, 5.59, 10.27], [8.4, 1.45, 7.42], [7.92, 9.25, 7.48], [9.52, 6.88, 1.97], [9.8, 8.74, 4.2], [1.09, 10.32, 2.06], [1.78, 9.92, 4.76], [9.73, 7.34, 6.13], [5.82, 0.53, 7.99], [5.05, 0.01, 10.33], [5.56, 8.85, 3.63]], "P": [[3.41, 3.15, 3.5], [1.75, 0.41, 6.98], [1.8, 3.83, 1.06], [2.66, 7.69, 1.27], [8.85, 0.97, 1.66], [5.8, 6.86, 2.28], [10.24, 3.23, 3.93], [9.63, 10.2, 8.94], [2.03, 7.47, 4.88], [5.33, 0.35, 2.28], [6.31, 3.59, 1.64], [8.44, 0.08, 5.44], [9.7, 5.68, 7.74]]}}, "density": {"method": "The volume that VASP's r²SCAN gave after the learned potential's quench.", "known_error": "Against 31 measured amorphous metals it was 3% high on average, and its root-mean-square error in a change was 9%.", "g_per_cm3": 8.2}}